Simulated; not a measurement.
{"step": "Al(N(CH3)2)(Cp)* → Al(Cp)* + N(CH3)2*", "abbreviations": {"Cp": "cyclopentadienyl, C5H5"}, "face": "Al₃Sc(111)", "about": "Part of a network of reactions for the thermal atomic layer deposition of Al3Sc on itself. The slab was cut from the crystal at rev-vdW-DF2's lattice (a = 4.094 Å), and is 7.3 Å thick, with its lowest 50% of atoms held and Al and Sc outermost. In rev-vdW-DF2 it had the lowest surface energy of 9 endings of 5 low-index faces that aren't polar, each in its smallest cell, at chemical potentials midway between those of the film's equilibria with its two neighbouring solids. In rev-vdW-DF2's tests of this slab with Cl, CO and an adatom, a finer k-mesh than the energies' moved an energy of adsorption by up to 0.03 eV (2.3%), a wider cell (where the site was the same) by 0.04 eV (2.8%), and more held layers by 0.11 eV (7.6%), where the percentages are of those energies' mean size.", "method": "Plane-wave PAW DFT in our DFT code. rev-vdW-DF2 made the structures and vibrations, from starts that learned potentials proposed, and r²SCAN+rVV10, optB88-vdW and RPBE are single points on those structures. optB88-vdW is close kin to rev-vdW-DF2, so their agreement shows little, and RPBE has no dispersion, so it binds large fragments too weakly. A star marks what is adsorbed. Each fragment is alone in its cell on a clean face, where a film that grows is crowded and rough. Energies are electronic, with no zero-point energy unless they say so. The slab is Al48Sc16, with its lowest 32 atoms held, in a cell of 1.16 nm² by 25 Å, with a dipole correction. Its k-mesh is 2×2 shifted for structures and 3×3 shifted for energies, which are extrapolated from a Gaussian smearing of 0.2 eV. Each energy had a search for lower electronic states. rev-vdW-DF2's also tested for a magnet, and the other methods have spin only where it found one. Wavenumbers are with the slab held still, so by the reduced mass the stretch of a bond to one of its atoms is too low, by up to about half where that atom is much the lighter. Reactants and products are each at their lowest found, and apart, from runs that aren't among those timed here. Atoms count as bonded within 1.22 times the sum of their covalent radii plus 0.1 Å, and hollows of different stacking aren't told apart.", "search": "The learned potential PET-MAD began 18 scans and 40 guesses with the bonds half made, and refined the lowest, which it also tried at 24 other places. Another learned potential climbed from 32 copies of the lowest tops. DFT tried 4 of the lowest paths, and a lower one may exist. Moves between sites and conformers are taken to be faster than the step. One calculator jumped between all these structures, which is the likely cause of any warning on its trajectory's energy.", "known_errors": ["Against 15 barriers of small molecules on Ru, Rh, Ir and NiAl, derived from measurements (three are those of functionals that match molecular beams, one of them RPBE), the mean absolute error was 0.41 eV (46% of the mean size) in rev-vdW-DF2, 0.50 (55%) in r²SCAN+rVV10, 0.35 (39%) in optB88-vdW and 0.16 (18%) in RPBE. On average rev-vdW-DF2 put the 7 from the gas 0.56 eV (77%) too low, the 5 splittings on the surface 0.29 eV (31%) too low and the 3 recombinations 0.28 eV (22%) too high. In rev-vdW-DF2, 29 differences between them of over 0.2 eV (0.87 on average) were 58% off, and 86% had the right sign. So rev-vdW-DF2 missed our pass mark (0.2 eV and 25%, with differences under 50% off and 85% right in sign). RPBE met it. Trends between faces are barely tested. No measured case had a halogen, a precursor or a large ligand, or was on Mo or a silicide.", "In all 26 whole reactions that were checked against tabulated enthalpies (of metal halides, carbonyls and RuO₄), all four methods put the way from the gaseous precursor to the film too far uphill, by a mean 1.6 to 1.9 eV a molecule (47% to 57% of the mean size). Their spread doesn't show this error, and how it's shared among the steps is unknown.", "A random 162 steps were searched again on PET-MAD alone, about three times as hard and from another seed. In rev-vdW-DF2 its top was over 0.1 eV lower (about 14% of a typical barrier) in 24, and that much higher in 11. Only 10 of the lower ones were converged saddles that lead to the products, and those were at most 0.5 eV lower.", "As a test of the program alone, VASP made r²SCAN+rVV10 single points on the same structures for 1099 steps of smaller fragments without spin. Its barriers differed from our DFT code's by a mean 0.004 eV (0.6% of their mean size), and by at most 0.03."], "outcome": "The top is a saddle that was converged on DFT's forces, with a negative curvature along its mode. DFT relaxations from its two sides gave the structures before and after it. Those could stop at 0.05 eV/Å, so either may be a shelf and no true minimum.", "top_above_the_reactants_eV": {"rev-vdW-DF2": 0.75, "r²SCAN+rVV10": 0.85, "optB88-vdW": 0.73, "RPBE": 0.62, "range": "0.23 eV, 31% of their mean size (0.12 eV without RPBE)"}, "reaction_energy_eV": {"rev-vdW-DF2": 0.28, "r²SCAN+rVV10": 0.21, "optB88-vdW": 0.33, "RPBE": -0.09, "range": "0.42 eV, 185% of their mean size (0.12 eV without RPBE)", "signs": "differ, but only by RPBE's"}, "rates": {"about": "By transition-state theory, at kT/h over the highest in free energy of the top and the two sides, with no tunnelling, diffusion or count of equivalent paths. Where two fragments meet, a constant is per site, and is to be multiplied by both coverages. The adsorbate's atoms vibrate harmonically on a rigid slab, with imaginary modes and those under 50 cm⁻¹ raised to that, which understates the entropy of what is loosely bound.", "°C": [200, 300, 400], "forward": {"rev-vdW-DF2_zero_point_change_to_the_top_eV": -0.06, "rev-vdW-DF2_prefactor_over_the_top_at_300_°C_per_s": "3.0e+13", "log10_rate_constant_per_s": {"rev-vdW-DF2": [6.1, 7.5, 8.4], "r²SCAN+rVV10": [5.1, 6.6, 7.7], "optB88-vdW": [6.3, 7.6, 8.6], "RPBE": [7.5, 8.6, 9.3], "range": [2.4, 2.0, 1.6], "range_without_RPBE": [1.2, 1.0, 0.9]}}, "backward": {"rev-vdW-DF2_zero_point_change_to_the_top_eV": -0.05, "rev-vdW-DF2_prefactor_over_the_top_at_300_°C_per_s": "4.4e+12", "log10_rate_constant_per_s": {"rev-vdW-DF2": [8.2, 9.0, 9.6], "r²SCAN+rVV10": [6.4, 7.5, 8.3], "optB88-vdW": [8.9, 9.6, 10.1], "RPBE": [5.6, 6.8, 7.7], "range": [3.3, 2.8, 2.4], "range_without_RPBE": [2.5, 2.1, 1.8]}}}, "in_rev-vdW-DF2": {"apart": {"Al(N(CH3)2)(Cp)*": "Al to 3 Al and 1 Sc; N to 1 Al; C to 1 Sc", "Al(Cp)*": "Al to 3 Al", "N(CH3)2*": "N to 1 Al and 1 Sc"}, "along_the_path": {"before": {"eV_against_the_top_on_the_structures_mesh": -0.75, "parting_Al1–N6_Å": 1.9, "bonded": "Al to 2 Al and 1 Sc; N to 1 Sc; C to 1 Sc"}, "top": {"eV_against_the_top_on_the_structures_mesh": 0.0, "parting_Al1–N6_Å": 3.0, "bonded": "Al to 3 Al and 1 Sc; N to 1 Sc; C to 1 Sc"}, "after": {"eV_against_the_top_on_the_structures_mesh": -0.46, "parting_Al1–N6_Å": 5.18, "bonded": "Al to 3 Al and 1 Sc; N to 1 Al and 1 Sc"}}, "at_the_top": {"bonds_to_the_slab_Å": {"Al1–Al(s)": [2.51, 2.62, 2.79], "Al1–Sc(s)": [3.2], "N6–Sc(s)": [2.07], "C19–Sc(s)": [2.77]}, "own_bonds_Å": {"C2–N6": 1.45, "N6–C7": 1.46, "Al1–C13": 2.1, "C11–C13": 1.45, "C13–C15": 1.46, "C15–C17": 1.39, "C11–C19": 1.4, "C17–C19": 1.43}, "bader_charge_e": "not given, as its basins were doubtful", "work_function_eV": {"clean": 4.43, "with_it": 4.01}, "d_band_centre_of_the_bonded_atoms_when_clean_eV": 1.95, "largest_move_of_a_slab_atom_Å": 0.53, "wavenumbers_cm-1": "92i 49 54 65 70 86 110 115 152 153 179 201 216 252 257 309 404 480 586 619 713 739 753 816 817 854 876 912 970 981 1028 1028 1052 1055 1098 1098 1115 1202 1229 1298 1362 1377 1391 1398 1406 1421 1432 1447 1453 2832 2841 2864 2875 2960 2974 3019 3068 3118 3127 3148", "structure_Å": "Al1 0.00 0.00 1.70; C2 -1.69 2.59 3.18; H3 -1.42 2.04 4.11; H4 -2.20 3.52 3.50; H5 -2.42 1.99 2.62; N6 -0.51 2.87 2.38; C7 0.46 3.62 3.18; H8 1.39 3.78 2.63; H9 0.05 4.61 3.48; H10 0.71 3.08 4.12; C11 1.10 -1.98 3.09; H12 0.51 -2.89 2.99; C13 0.61 -0.70 3.57; H14 -0.26 -0.60 4.21; C15 1.77 0.18 3.62; H16 1.76 1.21 3.97; C17 2.87 -0.51 3.14; H18 3.88 -0.12 3.04; C19 2.47 -1.85 2.81; H20 3.13 -2.66 2.51; Sc(s) -0.23 2.89 0.32; Al(s) -0.26 -2.11 -0.12; Al(s) -1.82 0.47 -0.13; Al(s) 1.44 0.57 -0.28; Sc(s) 2.62 -2.00 0.04"}}, "run_times": ["a search for a fragment's poses with the learned potential PET-MAD (84 atoms): 795 s on 16 vCPUs (AMD EPYC).", "a search for a step's saddles with the learned potential PET-MAD (84 atoms): 1,169 s on 16 vCPUs (Intel Xeon).", "rev-vdW-DF2 search for a saddle and its ends in our DFT code, with the learned potential PET-MAD choosing the steps, 2 runs (84 atoms): 1,069 to 1,280 s each on 16 vCPUs (Intel Xeon).", "rev-vdW-DF2 relaxation of a slab in our DFT code (64 atoms): 17 s on 16 vCPUs (AMD EPYC).", "rev-vdW-DF2 single point on a slab in our DFT code, with a search for lower electronic states, 3 runs (64 to 84 atoms): 14 to 197 s each on 16 vCPUs (AMD EPYC).", "r²SCAN+rVV10 single point on a slab in our DFT code, with a search for lower electronic states, 2 runs (64 to 84 atoms): 59 to 88 s each on 16 vCPUs (AMD EPYC).", "optB88-vdW single point on a slab in our DFT code, with a search for lower electronic states, 2 runs (64 to 84 atoms): 23 to 27 s each on 16 vCPUs (AMD EPYC).", "RPBE single point on a slab in our DFT code, with a search for lower electronic states, 2 runs (64 to 84 atoms): 12 to 20 s each on 16 vCPUs (AMD EPYC).", "searches for saddles and their ends with a learned potential, and not DFT (84 atoms): 35 s on one shared H100.", "rev-vdW-DF2 force constants of an adsorbate by finite differences in our DFT code, 4 runs (84 atoms): 258 to 274 s each on 16 vCPUs (AMD EPYC)."]}